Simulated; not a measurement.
{"formula": "ScIn2AlO6", "space_group": "R3", "property": "effective masses", "method": {"name": "r²SCAN without spin–orbit coupling or phonons, as the bare bands' conductivity masses, averaged over each edge's carriers at 300 K", "program": "The DFT code and BoltzTraP2 26.3.1", "known_error": "We have no test on bands as narrow as its holes', whose masses depend strongly on the functional, and whose real carriers often hop as small polarons, while in our tests the electrons' masses of 12 semiconductors were 8% off HSE06's."}, "notes": ["A carrier's mass is the harmonic mean over directions.", "The distance to the next band is the least at one k-point, among the states within 0.1 eV of the edge.", "The remaining notes are on the crystal's structure and ground state.", "The gap in r²SCAN is typically 20 to 30% too narrow, by our tests."], "values": {"electron_mass_mₑ": 0.36, "electron_masses_by_direction_mₑ": {"in the ab plane": 0.34, "along c": 0.39}, "electron_density_of_states_mass_mₑ": 0.35, "effective_density_of_conduction_states_at_300_K_per_cm3": 5.2e+18, "conduction_bottom_at": "Γ", "distance_to_the_next_conduction_band_eV": 2.2, "hole_mass_mₑ": 3.4, "hole_masses_by_direction_mₑ": {"in the ab plane": 3.1, "along c": 4.2}, "hole_density_of_states_mass_mₑ": 8.8, "effective_density_of_valence_states_at_300_K_per_cm3": 6.6e+20, "valence_top_at": "Γ", "distance_to_the_next_valence_band_eV": 0.0}, "structure": {"cell": {"a": 5.272, "c": 13.995}, "sites": [["Sc", "3a", 0, 0, 0], ["In", "3a", 0, 0, 0.2148], ["In", "3a", 0, 0, 0.7201], ["Al", "3a", 0, 0, 0.5057], ["O", "9b", 0.0264, 0.7275, 0.5977], ["O", "9b", 0.0462, 0.3337, 0.1044]], "relaxed_in": "r²SCAN", "starting_structure": "a calculated one from the Alexandria database"}, "ground_state": {"method": "r²SCAN", "program": "dft", "energy_above_hull_meV_per_atom": 64, "magnetic_order": "none"}, "notes_on_the_results": {"notes": ["Two bands meet at the valence top, to within 5 meV."]}, "run_times": {"this_property": ["r²SCAN single point with band energies, 2 runs (10 atoms, 98 k-points): 6 s (bands at 1 k-point) and 12 s (bands at 78 k-points) on 4 vCPUs (AMD EPYC).", "r²SCAN single point with band energies, 4 runs (10 atoms, 98 k-points): from 10 s (bands at 320 k-points) to 13 s (bands at 270 k-points) on 16 vCPUs (AMD EPYC), summing to 44 s.", "BoltzTraP2, band interpolation and Boltzmann transport (10 atoms, 6 bands, 605 irreducible k-points): 9 s on 4 vCPUs (AMD EPYC).", "Together these used 14 vCPU-minutes."]}}